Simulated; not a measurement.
{"formula": "KCoMoCl6", "space_group": "C2", "property": "band gap", "method": {"name": "HSE06, without phonons or spin–orbit coupling", "program": "dft", "known_error": "In our tests on 44 magnetic insulators of 3d metals, HSE06 missed the measured gap, mostly an edge of absorption, by 0.7 eV on average, and was usually too wide."}, "notes": ["The least direct gap is taken within one spin.", "HSE06's band edges were sought on its k-mesh, at points where the ground state's bands lie at or near their edges, and where its own levels pointed to a narrower gap. So a place that symmetry doesn't fix is usually taken from those bands, and is only rough.", "Excitations within a partly filled d shell can absorb light far below this gap.", "An atomic sphere holds only a third to three quarters of a 4d or 5d ion's spin.", "Coordinates of k are in the reciprocal axes of the conventional cell.", "The remaining notes are on the crystal's structure and ground state.", "The crystal's structure is within 0.1 Å of space group P312.", "r²SCAN+U+rVV10 can choose the wrong magnetic order, or give one to a crystal that really has none.", "With a U, an order of the d orbitals can distort a crystal far more than it really does."], "caution": "Some of these results are doubtful; see the notes after them.", "structure": {"cell": {"a": 6.327, "b": 11.028, "c": 6.84, "beta": 90.1}, "sites": [["K", "2a", 0, 0, 0], ["Co", "2b", 0, 0.6669, 0.5], ["Mo", "2b", 0, 0.3338, 0.5], ["Cl", "4c", 0.1324, 0.5014, 0.706], ["Cl", "4c", 0.1787, 0.8182, 0.7035], ["Cl", "4c", 0.1827, 0.1813, 0.7047]], "relaxed_in": "r²SCAN+U+rVV10 (U = 2.3 eV on Co and 2.7 eV on Mo)", "starting_structure": "a calculated one from the Alexandria database"}, "values": {"band_gap_eV": 3.29, "gap_type": "indirect, but nearly direct", "valence_top_at": "zone-boundary point k = (0, 1, 0)", "conduction_bottom_at": "near k = (0.33, 1, −0.33)", "least_direct_gap_eV": 3.32, "least_direct_gap_at": "zone-boundary point k = (0, 1, 0)", "sizes_of_the_largest_moments_within_atomic_spheres_μB": {"Co": 2.68, "Mo": 2.12}}, "ground_state": {"method": "r²SCAN+U+rVV10", "program": "dft", "energy_above_hull_meV_per_atom": 13, "band_gap_eV": 2.87, "magnetic_order": "ferrimagnetic"}, "notes_on_the_results": {"notes": ["Both edges belong to the spin of the negative moments.", "HSE06's state is the lower of two that were found with the d or f orbitals filled differently, by 2 meV per atom.", "The remaining notes are on the crystal's structure and ground state.", "The crystal's relaxation began in space group P312 with 9 atoms in the primitive cell, and didn't keep that symmetry.", "The gap in r²SCAN+U+rVV10 may be too narrow, but a U on Mo or W can also open a gap in a crystal that is really a metal."]}, "run_times": {"this_property": ["HSE06 single point with band energies, 2 runs (9 atoms, 36 k-points, bands at 5 k-points, spin-polarised): 57 to 87 s each on 16 vCPUs (Intel Xeon).", "PBEsol+U single point, 2 runs (9 atoms, 12 k-points, spin-polarised): 6 to 13 s each on 4 vCPUs (Intel Xeon).", "PBEsol+U search for the lowest filling of the orbitals (9 atoms, 12 k-points, spin-polarised, light settings): 31 s on 4 vCPUs (Intel Xeon).", "Together these used 42 vCPU-minutes."]}}